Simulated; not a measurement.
{"formula": "InSiTe", "space_group": "R-3m", "property": "vacancy", "of": {"defect": "Si vacancy", "charge": 0}, "method": {"name": "r²SCAN+rVV10 supercell, relaxed in a fixed cell", "program": "dft", "known_error": "In 25 pure metals the vacancy's energy was 0.3 eV from the measured one on average and up to 1.1 eV off, and five vacancies other than O's in compounds with a gap were 0.2 to 1.1 eV too low; no alloy or metallic compound was checked, and of magnetic compounds only two oxides, whose O vacancies were 0.3 and 0.9 eV too high."}, "notes": ["It is in a supercell of 60 atoms that repeats every 10.9 Å.", "This functional tends to spread holes that may really be localised, with a distortion and a deep level, and no starting structure was made to localise a single one.", "Only the neutral defect was calculated, though in a crystal with a gap a charged one may cost less.", "The values leave out spin–orbit coupling.", "The remaining notes are on the crystal's structure and ground state.", "Without spin–orbit coupling, a narrow gap in r²SCAN+rVV10 of a compound of Sb, Te, Hg or Tl can be too wide as well as too narrow.", "With spin–orbit coupling a gap in r²SCAN+rVV10 is usually too narrow, so it needn't be nearer the real one than the gap without."], "caution": "Some of these results are doubtful; see the notes after them.", "values": {"formation_energy_with_its_atom_put_in_its_element_eV": 1.04, "the_same_with_no_atom_moved_eV": 3.54, "element_as": "Si (space group Fd-3m)", "change_of_net_moment_muB": null}, "structure": {"cell": {"a": 4.104, "c": 36.788}, "sites": [["In", "6c", 0, 0, 0.2463], ["Si", "6c", 0, 0, 0.1761], ["Te", "6c", 0, 0, 0.3799]], "relaxed_in": "r²SCAN+rVV10", "starting_structure": "a guess, made by putting other elements into a structure that a learned potential had relaxed, and scaling its cell"}, "ground_state": {"method": "r²SCAN+rVV10", "program": "dft", "energy_above_hull_meV_per_atom": 100, "magnetic_order": "none"}, "notes_on_the_results": {"notes": ["Relaxing moves the nearest atoms: 3 Si by 0.01 to 0.20 Å outwards; 1 In by 2.31 Å inwards. The distances that shorten by 0.4 Å or more, to under 3.6 Å, are 3 In–Si from 4.05 to 2.66 Å and 2 Te–Te from 4.10 to 3.50 Å. One further Te atom moves by 1.4 Å.", "It has no moment. A state with 1.0 μB lies 0.03 eV lower in this cell. It was set aside, since it lies higher once each has its estimated correction for band filling. That estimate is rough for such a vacancy, so its moment is unsure. The crystal's gap in r²SCAN+rVV10 is 0.61 eV, and the vacancy leaves 2.0 holes in the valence band or near it. Electrons or holes crowd the band of so small a cell, and an estimate of that, 0.46 eV, has been taken off the energy. Even so, the vacancy's energy can lie 0.5 eV from a lone one's.", "A learned potential (PET-OMat) gave DFT its first guess, and found no other low minimum by pushing the atoms around this vacancy. Also relaxed: the same site from the undistorted crystal, 0.02 eV higher (its largest move is In's 2.40 Å and its shortest new contact is In–Si at 2.64 Å).", "The crystal lies above a mixture that has elemental Si, so Si's chemical potential in it may be above the element's, which would raise the energy by as much.", "The remaining notes are on the crystal's structure and ground state.", "The crystal's relaxation moved far from the starting structure."]}, "run_times": {"this_property": ["The learned potential PET-OMat, relaxations of a supercell with a vacancy (59 atoms, 1 defect position): 37 s on 16 vCPUs (Intel Xeon).", "r²SCAN+rVV10 relaxation in a fixed cell, 5 runs (8 k-points): from 81 s (59 atoms, 5 steps) to 3.6 min (59 atoms, spin-polarised, 5 steps) on 16 vCPUs (Intel Xeon), summing to 15 min.", "r²SCAN+rVV10 single point, 7 runs (59 atoms): from 38 s (8 k-points, spin-polarised) to 4.1 min (36 k-points) on 16 vCPUs, summing to 14 min.", "r²SCAN+rVV10 single point, 2 runs (6 atoms): 14 s (80 k-points) and 40 s (360 k-points) on 4 vCPUs (Intel Xeon).", "Together these used 8.0 vCPU-hours.", "Its runs, timed or not, include those on the perfect crystal, but not any shared ones behind its element's energy."]}}